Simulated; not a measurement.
{"formula": "Ba3PN", "space_group": "P6_3/mmc", "property": "electronic permittivity and Born charges", "method": {"name": "HSE06 perturbation theory, with the ions held, on the structure from r²SCAN+rVV10", "program": "dft", "known_error": "In our tests of HSE06 on 19 crystals without moments, the electronic permittivity was typically 2% from the measured one, and at worst 35% too low."}, "notes": ["The indices and the reflectance, at normal incidence, hold well below the gap and above the vibrations, and the polarisability is by Clausius and Mossotti's relation. A single permittivity is a mean over directions, and the single index and the reflectance follow from the mean electronic permittivity. The principal indices are listed lowest first, and the birefringence is their spread.", "Tensors have x along a and y in the plane of a and b, and a Born tensor is that of the atom at its site's listed position, with a row for each direction of the field."], "caution": "Some of these results are doubtful; see the notes after them.", "structure": {"cell": {"a": 7.184, "c": 6.465}, "sites": [["Ba", "6h", 0.8336, 0.6672, 0.25], ["P", "2c", "1/3", "2/3", 0.25], ["N", "2a", 0, 0, 0]], "relaxed_in": "r²SCAN+rVV10", "starting_structure": "a calculated one from the Alexandria database"}, "values": {"electronic_permittivity": 8.04, "refractive_index": 2.84, "principal_refractive_indices": [2.777, 2.864, 2.864], "birefringence": 0.088, "reflectance_below_the_gap": 0.229, "electronic_polarisability_Å3_per_formula_unit": 24.2, "electronic_permittivity_tensor": [[8.2, 0, 0], [0, 8.2, 0], [0, 0, 7.71]], "born_charges_e": [{"site": "Ba", "mean": 2.69, "tensor": [[2.36, 0, 0], [0, 2.95, 0], [0, 0, 2.77]]}, {"site": "P", "mean": -3.75, "tensor": [[-3.95, 0, 0], [0, -3.95, 0], [0, 0, -3.36]]}, {"site": "N", "mean": -4.33, "tensor": [[-4.01, 0, 0], [0, -4.01, 0], [0, 0, -4.96]]}]}, "ground_state": {"method": "r²SCAN+rVV10", "program": "dft", "energy_above_hull_meV_per_atom": 14, "magnetic_order": "none"}, "notes_on_the_results": {"notes": ["Where the gap without exact exchange is narrow or closed, as it is here, HSE06's electronic permittivity can be far off.", "The structure's stability wasn't tested in HSE06. In r²SCAN+rVV10 a vibration at Γ is imaginary, at 32i cm⁻¹.", "The remaining notes are on the crystal's structure and ground state.", "The crystal lies 14 meV per atom above another structure of this formula, one from our own calculations in space group P2_1/c.", "At its size, the gap in r²SCAN+rVV10 is typically 20 to 40% too narrow, by our tests, and can be under half the real one."]}, "run_times": {"this_property": ["HSE06 single point (10 atoms, 36 k-points): 15 s on 16 vCPUs (AMD EPYC).", "HSE06 DFPT permittivity and Born charges with their ground state (10 atoms, 36 k-points, 6×6×6 k-mesh for the field's response in a reduced basis, 8×8×8 k-mesh for the sum of the electric susceptibility, 2×2×2 k-mesh for the exact exchange in that response): 12 min on 32 vCPUs (AMD EPYC).", "Together these used 6.5 vCPU-hours."]}}